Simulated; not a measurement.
{"film": "amorphous In–Zn oxide (In:Zn = 2:1)", "defect": "one H in an oxygen vacancy", "method": "Plane-wave PAW DFT in VASP 6.6.1, with the potentials In_d, Ga_d_GW, Zn, O and H, at 450 eV, in a periodic amorphous cell of about 72 metal atoms, made self-consistent at the one k-point (¼, ¼, ¼). Each run begins with a rough one in PBEsol, which in a charged cell gives a BRMIX warning, as it starts from neutral atoms. Every run is a single point at a structure that r²SCAN relaxed in our DFT code, in a cell that a learned potential had quenched. A defect's structure is a minimum from a search about one site. It needn't be the lowest there, nor its charge the stable one. The cell has one defect for about 100 O, and a uniform background cancels any charge. Its O are matched to the perfect film's by the least movement, which also names any vacant site, and a distance from the defect is from the nearest of that site and its H. r²SCAN and LAK are meta-GGAs, and HSE06 is a screened hybrid. A shift is a core electron's binding energy, as XPS sees it, less its element's mean in the perfect cell. An initial-state shift has no hole, and is that of the depth of r²SCAN's 1s level, for the metals too. A shift with the hole comes from the cost in total energy of taking an electron from one atom's O 1s, In 3d, Ga 2p or Zn 2p shell and out of the cell, while the valence electrons relax, without spin, and the atoms and the other core electrons are held. That cost less the 1s level's depth is set against its mean over eight O, or two atoms of that metal, drawn at random from the perfect cell, and the difference is added to the initial-state shift. A defect's cell is aligned with the perfect one on the levels of the half of the atoms that lie furthest from the defect. The atoms described are any hydroxyl's O, the nearest metal to any H on metal and, where electrons are trapped, the nearby metal or pair of metals whose spheres gain most s electrons in r²SCAN. Beside an H, those must also match the metals that hold the electrons in our DFT code. If that leaves no O or no metal, the most changed one is added, which is that within 4 Å whose 1s level the defect moves most, up or down. In, Ga and Zn count as bonded to O within 2.65, 2.35 and 2.5 Å, and to H within 2.45, 2.2 and 2.25, and H to O within 1.3.", "film's_making": "The film is modelled by 8 cubic, periodic and stoichiometric cells of 168 atoms, with no surface and no hydrogen of their own. A learned potential cooled each from a melt, at 30 K/ps from 1,900 to 700 K, at no pressure. Most compositions were cooled more slowly, but those like this one then tend to crystallise. r²SCAN relaxed the cells to zero pressure, though a cube keeps a shear stress of about 1 GPa, and aged them: it put a vacancy (neutral, and +2) or a proton at each O, or a hydride beside each metal atom, relaxed, undid that and relaxed again, and kept any form that was over 0.04 eV lower with no O–O or metal–metal bond. A wider search can still find lower ones. A sputtered or ALD film isn't made so, and its structure may differ.", "known_errors": "An initial-state shift can have the wrong sign beside a defect: in our first 450 or so defects, r²SCAN's hole added 0.4 to 1.0 eV at a hydroxyl, and took 0.3 to 1.0 eV from a metal with trapped electrons, 0.2 ± 0.1 from a hydride's metal and 0.1 ± 0.2 from an O beside a vacancy. Beside a charged defect that was alone, with no free carriers, the shifts would be roughly 0.2 eV higher for each positive charge and lower for each negative one, which can be 100% of them, and that isn't added. The few drawn atoms leave the zero of the shifts with a hole unsure by about 0.04 eV, or 8% of a shift of 0.5 eV. In five defects' cells, a cutoff of 600 eV or four k-points moved r²SCAN's shifts by at most 0.01 eV, or 2% of their mean size. Between gases, such shifts were within about 5% of those of PySCF with all electrons, though each metal had only two or three gases. No larger cell was tried, and no second code has repeated a film.", "lab_check": "Against hydroxyls' measured O 1s shifts in eight crystalline hydroxides and oxyhydroxides, r²SCAN's were 14% (0.16 eV) off on average, mostly too small, which passes our bar of 25%. LAK's and HSE06's were 12% off. In amorphous InGaZnO₄, ZnGa₂O₄ and ZnAl₂O₄, seven separations of O 1s from a metal's line, less the same in that metal's own oxide, were 92% (0.23 eV) off in r²SCAN, which misses that bar, though the sources themselves scatter by 0.1 to 0.3 eV. The shifts of metal–metal bonds in GaSe and InSe had the right sign and were 33% too small, but are too few for a test. No shift at a vacancy or a hydride was checked.", "series": "XPS shifts: single H atoms in oxygen vacancies in amorphous In–Zn oxide (In:Zn = 2:1)", "cell": {"name": "cell 6, site 158", "atoms_with_no_defect": "In48 Zn24 O96", "side_Å": 13.01, "film's_density_g/cm³": 6.48}, "charge": "−1", "hydrogen_is": "H on metal", "metals_about_the_vacant_site_in_the_perfect_film": "In3", "atoms_within_4_Å_of_the_defect_or_described_below,_by_their_numbers_in_this_cell,_xyz_in_Å": "the vacant site: 1.72 -0.15 -0.21; H 167: 0.00 0.00 0.00; In 1: -0.53 -1.42 -0.94; In 11: 3.42 0.26 -0.86; In 3: 2.21 0.05 1.71; In 15: -0.95 0.64 1.64; O 139: 0.41 -1.13 2.25; O 150: 0.77 1.90 1.56; O 115: -1.74 2.03 0.08; O 134: -0.48 -0.19 -2.68; O 128: -2.57 -0.83 -0.81; O 131: 1.10 -2.48 -1.78; Zn 54: 0.09 2.95 0.01; O 94: 2.70 0.62 -2.94; Zn 51: 2.84 -2.86 -0.87; In 8: -2.35 1.00 -1.72; Zn 55: 1.35 -0.80 -3.22; O 147: 4.14 -1.59 -1.75; O 143: 2.59 -3.10 1.01; O 137: 4.95 -0.42 0.57; O 106: -2.31 -0.80 2.30; O 76: -0.85 -3.33 0.02; O 111: 4.49 2.03 -1.33; O 152: 3.38 -1.01 3.11; In 45: 0.52 -3.36 1.76; Zn 63: -3.59 -1.16 0.93; O 78: 1.00 3.39 -1.68", "about_this_form": ["In r²SCAN this form's highest filled level lies over the conduction edge or within 0.3 eV of it, so in a larger cell the band may take its electrons.", "Its H is bonded as at charge +1, and metals nearby trap the two further electrons. Except in Ga-rich films with no In, such forms nearly always lie over their site's form at +1 in HSE06, even with the Fermi level at the conduction edge."], "atoms": [{"line": "O 1s of atom 106", "is": "the most changed O within 4 Å", "neighbours_(and_how_many_O_each_metal_has)": "Zn at 1.91 Å (4 O), Zn at 1.92 Å (4 O), In at 2.09 Å (5 O), Zn at 2.11 Å (5 O)", "from_the_defect_Å": 3.36, "in_the_perfect_film": "Zn at 1.89 Å (4 O), Zn at 1.90 Å (4 O), Zn at 2.02 Å (5 O), In at 2.14 Å (6 O)", "moved_from_there_Å": 0.29, "initial-state_shift_in_r²SCAN_eV": -0.21, "of_which_the_change_from_the_perfect_film_eV": 0.34, "shift_with_the_hole_eV": {"r²SCAN": -0.07, "LAK": -0.11, "HSE06": -0.1}}, {"line": "In 3d of atom 1", "is": "the nearest metal to an H on metal", "neighbours": "O at 2.12, 2.13, 2.13 and 2.16 Å; H at 1.78 Å; nearest metal Zn at 3.03 Å", "from_the_defect_Å": 1.78, "in_the_perfect_film": "O at 2.09, 2.12, 2.12, 2.20 and 2.25 Å; nearest metal Zn at 2.95 Å", "moved_from_there_Å": 0.61, "initial-state_shift_in_r²SCAN_eV": 0.32, "of_which_the_change_from_the_perfect_film_eV": 0.17, "shift_with_the_hole_eV": {"r²SCAN": 0.17, "LAK": 0.16, "HSE06": 0.19}}, {"line": "In 3d of atom 3", "is": "a metal with a share of the trapped electrons", "neighbours": "O at 2.11, 2.22, 2.35 and 2.47 Å; nearest metal In at 2.85 Å", "from_the_defect_Å": 1.99, "in_the_perfect_film": "O at 2.08, 2.09, 2.26, 2.26, 2.32 and 2.51 Å; nearest metal In at 3.26 Å", "moved_from_there_Å": 0.13, "s_electrons_gained_in_r²SCAN": 0.14, "initial-state_shift_in_r²SCAN_eV": 0.54, "of_which_the_change_from_the_perfect_film_eV": 0.23, "shift_with_the_hole_eV": {"r²SCAN": -0.06, "LAK": -0.07, "HSE06": -0.09}}, {"line": "In 3d of atom 11", "is": "a metal with a share of the trapped electrons", "neighbours": "O at 2.13, 2.18, 2.20 and 2.23 Å; nearest metal In at 2.85 Å", "from_the_defect_Å": 1.86, "in_the_perfect_film": "O at 2.09, 2.10, 2.10, 2.14 and 2.15 Å; nearest metal Zn at 3.25 Å", "moved_from_there_Å": 0.31, "s_electrons_gained_in_r²SCAN": 0.1, "initial-state_shift_in_r²SCAN_eV": 0.1, "of_which_the_change_from_the_perfect_film_eV": 0.46, "shift_with_the_hole_eV": {"r²SCAN": -0.43, "LAK": -0.48, "HSE06": -0.45}}], "other_atoms_within_4_Å": {"columns": "the atom (and its neighbours), its distance from the defect in Å, its initial-state shift in r²SCAN, and the change in that from the perfect film, in eV", "rows": ["In 15 (5 O and 1 H, was 6 O) 2.00 0.32 0.11", "O 139 (In3Zn) 2.55 -0.17 -0.17", "O 150 (In3Zn) 2.58 0.53 -0.07", "O 115 (In3Zn) 2.68 0.50 0.30", "O 134 (In3Zn) 2.73 -0.23 0.05", "O 128 (In3Zn) 2.82 0.06 -0.16", "O 131 (In2Zn2) 2.87 0.33 0.19", "Zn 54 (4 O) 2.95 0.43 0.08", "O 94 (In3Zn, was In2Zn) 3.00 0.06 0.15", "Zn 51 (4 O) 3.00 -0.23 0.07", "In 8 (6 O) 3.08 0.26 -0.18", "Zn 55 (4 O) 3.10 0.20 0.09", "O 147 (In2Zn2) 3.21 -0.11 -0.19", "O 143 (In3Zn) 3.31 -0.22 -0.09", "O 137 (In3Zn, was In4) 3.33 -0.36 -0.27", "O 76 (In4) 3.44 0.83 0.26", "O 111 (In4) 3.70 -0.04 -0.13", "O 152 (In3Zn) 3.81 -0.32 -0.04", "In 45 (6 O) 3.82 0.22 0.05", "Zn 63 (4 O) 3.89 -0.08 -0.01", "O 78 (In2Zn2) 3.90 0.27 0.04"]}, "initial-state_shifts_in_r²SCAN_of_the_cell's_95_O": {"mean_change_from_the_perfect_film_of_the_15_within_4_Å_eV": 0.01, "greatest_eV": {"here": 0.83, "at_the_same_sites_in_the_perfect_film": 0.66}, "number_over_+0.8_eV": {"here": 1, "at_the_same_sites_in_the_perfect_film": 0}}, "rough_addition_to_the_shifts_beside_the_defect_if_it_were_alone,_with_no_background_or_free_carriers,_as_a_point_charge_in_the_film's_calculated_static_permittivity_eV": -0.18, "mean_seconds_for_one_hole_on_16_vCPUs,_with_the_last_two_starting_from_r²SCAN's_orbitals": {"the start in PBEsol": 211, "r²SCAN": 429, "LAK": 528, "HSE06": 2185}, "run_times": ["r²SCAN ground state, with core levels and field gradients, in VASP, 2 runs (168 atoms): 579 to 589 s each on 16 vCPUs (Intel Xeon).", "single points with a core hole in r²SCAN, then LAK, then HSE06, in VASP, 4 runs (168 atoms): 3,045 to 3,881 s each on 16 vCPUs (AMD EPYC, Intel Xeon).", "LAK ground state, with core levels and field gradients, in VASP (168 atoms): 827 s on 16 vCPUs (Intel Xeon).", "HSE06 ground state, with core levels and field gradients, in VASP (168 atoms): 3,948 s on 16 vCPUs (Intel Xeon)."]}